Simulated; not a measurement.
{"material": "AlN with Sc on 8.33% of the cation sites, as a (0001) film at +2% biaxial strain", "series": ["AlN with 4 Sc on cation sites, in a cell of 48 formula units, as a film: the strain changes", "AlN with 4 X on cation sites, in a cell of 48 formula units, as a film at +2% strain: the element X changes", "AlN with n Sc on cation sites, in a cell of 48 formula units, as a film at +2% strain: the number n changes"], "method": "Plane-wave PAW DFT in our DFT code, with static nuclei, in a neutral periodic cell of 48 formula units, Al44Sc4N48. Structures were searched with the learned potential PET-MAD, which also proposed the steps, and relaxed on r²SCAN+rVV10's forces at the k-point (¼, ¼, ¼). Values in r²SCAN, PBEsol and LDA are each relaxed again in that functional, on its own lattice, and HSE06's are single points on the r²SCAN+rVV10 structures. Energies, gaps and charges are taken on four k-points that include Γ, after a search for lower electronic states, which also tries spin in the main method, and in the others if the gap is narrow. A gap is between the last filled and the first empty level there, a defect's included. The smooth cutoff is centred at 570 eV, or 510 eV in HSE06. The film is a bulk cell with no surfaces, whose plane is held at this strain from the same composition's stress-free wurtzite phase (positive is tensile). Its height is free. The cations are in one fixed quasi-random arrangement. Coordinations are Hoppe's effective ones, with their weighted bond lengths. The layered structure is the wurtzite's own cell, relaxed with each column's mean buckling held at zero, so it needn't be a minimum. Two cells' levels are lined up by the mean electrostatic potential at their N atoms. There is no vibrational, surface or interface energy.", "known_errors": ["The checks against measurements give mean differences, for r²SCAN+rVV10 unless another method is named. Our marks were set beforehand. A value's is in brackets, and changes between compositions or stresses have to be within 50% of their size, with 80% going the right way.", "The lattice constant a, against AlScN and GaScN films: 0.8% off on 13 values (mark 1%); the changes are 31% off; 9 of 9 go the right way. This met our marks.", "The ratio c/a, against AlScN, AlBN, GaScN and ZnMgO films: 0.9% off on 20 values (mark 1.5%); the changes are 33% off; 12 of 12 go the right way. This met our marks.", "The HSE06 gap, against AlScN, AlBN, AlYN and ZnMgO films: 12% off on 13 values (mark 10%); the changes are 39% off; 7 of 8 go the right way. This missed our marks.", "The dopant's share past which rock salt is lower than wurtzite, against where it first appears in films: 33% off on 4 values (mark 25%). This missed our marks. It's 49% against 35 to 40% in AlScN, 37% against 58% in ZnMgO, and 19% against 30% in AlCrN.", "Other dopants weren't checked, nor the effects of vacancies or strain.", "VASP's r²SCAN+rVV10 differs by 1% on 7 energies (of 339 meV per formula unit on average).", "In undoped crystals, on 33 energies (of 350 meV per formula unit on average), the differences from the RPA are 3% for r²SCAN+rVV10, 5% for r²SCAN, 9% for PBEsol, 6% for LDA and 4% for HSE06.", "A doped cell's stress-free phases are searched twice, the second time harder. So a lower form may remain.", "Another quasi-random arrangement of the dopants changed 36 energies between phases by 5% on average, and 27 meV per formula unit at most."], "energy_over_the_wurtzite_phase_meV_per_formula_unit": {"layered hexagonal (held flat)": {"r²SCAN+rVV10": 234.2, "r²SCAN": 242.5, "PBEsol": 199.0, "LDA": 197.6, "HSE06": 232.9, "methods_agree_on_the_sign": "yes"}}, "lowest_of_these": {"r²SCAN+rVV10": "wurtzite", "r²SCAN": "wurtzite", "PBEsol": "wurtzite", "LDA": "wurtzite", "HSE06": "wurtzite"}, "changes": {"from": "AlN with Sc on 8.33% of the cation sites, as a (0001) film at 0% biaxial strain", "the layered hexagonal (held flat) phase's energy over the wurtzite phase's, in meV per formula unit": {"r²SCAN+rVV10": -144.9, "r²SCAN": -142.8, "PBEsol": -139.8, "LDA": -145.6, "HSE06": -142.9, "methods_agree_on_the_sign": "yes"}, "the wurtzite phase's gap, in eV": {"r²SCAN+rVV10": -0.36, "r²SCAN": -0.36, "PBEsol": -0.4, "LDA": -0.33, "HSE06": -0.42, "methods_agree_on_the_sign": "yes"}, "the wurtzite phase's last filled and first empty levels, in eV": {"HSE06": [0.27, -0.15]}}, "phases": {"wurtzite": {"search": "PET-MAD relaxed 17 starts, of which 17 kept this phase, and r²SCAN+rVV10 refined 1.", "r²SCAN+rVV10": {"a_A": 3.205, "c_A": 4.912, "c_over_a": 1.533, "mean_u": 0.3911, "least_and_most_buckling_of_a_column_A": [0.43, 0.56], "volume_per_cation_site_A3": 21.84, "by_element": {"Al": {"coordination": 4.0, "bond_A": 1.912, "bader_charge_e": 2.5}, "Sc": {"coordination": 4.0, "bond_A": 2.079, "bader_charge_e": 1.9}, "N": {"coordination": 3.9, "bond_A": 1.92, "bader_charge_e": -2.45}}, "mean_stress_in_the_plane_GPa": 8.1}, "r²SCAN": {"a_A": 3.208, "c_A": 4.922}, "PBEsol": {"a_A": 3.213, "c_A": 4.91}, "LDA": {"a_A": 3.188, "c_A": 4.868}, "gap_eV": {"r²SCAN+rVV10": 4.31, "r²SCAN": 4.33, "PBEsol": 3.61, "LDA": 3.78, "HSE06": 5.06}}, "layered hexagonal (held flat)": {"r²SCAN+rVV10": {"a_A": 3.205, "c_A": 4.32, "c_over_a": 1.348, "mean_u": 0.5, "least_and_most_buckling_of_a_column_A": [0.0, 0.0], "volume_per_cation_site_A3": 19.21, "by_element": {"Al": {"coordination": 4.0, "bond_A": 1.882, "bader_charge_e": 2.53}, "Sc": {"coordination": 4.6, "bond_A": 2.045, "bader_charge_e": 1.86}, "N": {"coordination": 4.0, "bond_A": 1.891, "bader_charge_e": -2.47}}, "mean_stress_in_the_plane_GPa": -19.5}, "r²SCAN": {"a_A": 3.208, "c_A": 4.331}, "PBEsol": {"a_A": 3.213, "c_A": 4.32}, "LDA": {"a_A": 3.188, "c_A": 4.274}, "gap_eV": {"r²SCAN+rVV10": 3.02, "r²SCAN": 3.04, "PBEsol": 2.56, "LDA": 2.53, "HSE06": 3.9}, "last_filled_and_first_empty_levels'_shifts_from_the_wurtzite_phase_eV": {"HSE06": [1.22, 0.07]}}}, "r²SCAN+rVV10_structure_of_the_wurtzite_phase": {"cell_A": [[9.614, 0.0, 0.0], [0.0, 11.101, 0.0], [0.0, 0.0, 9.824]], "fractional_positions": {"Al": "0.9995 0.0016 0.0003; 0.1656 0.2501 0.9995; 0.0007 0.1664 0.2512; 0.1599 0.4148 0.2483; 0.9957 0.9997 0.5017; 0.1621 0.2513 0.5015; 0.9997 0.1670 0.7504; 0.1637 0.4180 0.7528; 0.9990 0.5005 0.0002; 0.1651 0.7496 0.0002; 0.0022 0.6670 0.2514; 0.1607 0.9155 0.2478; 0.9953 0.4986 0.5018; 0.1613 0.7526 0.5018; 0.0002 0.6662 0.7502; 0.1646 0.9170 0.7538; 0.3326 0.0002 0.0035; 0.5003 0.2481 0.0024; 0.3310 0.1709 0.2487; 0.5048 0.4103 0.2518; 0.5044 0.2455 0.4992; 0.3319 0.1628 0.7527; 0.3326 0.5006 0.0063; 0.4964 0.7523 0.9971; 0.3301 0.6748 0.2495; 0.5023 0.9184 0.2486; 0.5043 0.7521 0.5039; 0.3294 0.6695 0.7514; 0.5003 0.9175 0.7526; 0.6680 0.0001 0.0002; 0.8341 0.2490 0.0008; 0.6687 0.1646 0.2502; 0.8353 0.4121 0.2509; 0.6719 0.9983 0.5013; 0.8334 0.2489 0.5005; 0.6684 0.1622 0.7510; 0.8372 0.4161 0.7516; 0.6681 0.4956 0.0002; 0.8385 0.7527 0.9991; 0.8369 0.9195 0.2508; 0.6752 0.5004 0.5022; 0.8343 0.7506 0.5027; 0.6706 0.6692 0.7535; 0.8350 0.9172 0.7513", "Sc": "0.3321 0.9995 0.4891; 0.4995 0.4155 0.7416; 0.3294 0.5027 0.4829; 0.6672 0.6671 0.2395", "N": "0.9999 0.0032 0.1930; 0.1646 0.2504 0.1922; 0.9989 0.1647 0.4458; 0.1483 0.4107 0.4394; 0.0000 0.0011 0.6961; 0.1668 0.2506 0.6967; 0.0000 0.1670 0.9437; 0.1666 0.4173 0.9482; 0.9974 0.5011 0.1932; 0.1643 0.7499 0.1927; 0.9987 0.6643 0.4463; 0.1492 0.9119 0.4397; 0.9998 0.4997 0.6960; 0.1640 0.7526 0.6961; 0.0005 0.6659 0.9432; 0.1659 0.9168 0.9484; 0.3313 0.0017 0.2026; 0.5007 0.2460 0.1957; 0.3314 0.1820 0.4405; 0.5164 0.4105 0.4495; 0.3311 0.9972 0.7022; 0.5003 0.2334 0.6917; 0.3327 0.1663 0.9475; 0.4978 0.4158 0.9544; 0.3335 0.5007 0.2075; 0.4871 0.7582 0.1878; 0.3329 0.6862 0.4419; 0.5163 0.9121 0.4410; 0.3193 0.5075 0.6946; 0.5005 0.7501 0.6996; 0.3315 0.6662 0.9460; 0.5000 0.9189 0.9462; 0.6689 0.9996 0.1931; 0.8352 0.2473 0.1949; 0.6698 0.1631 0.4439; 0.8343 0.4143 0.4445; 0.6688 0.9972 0.6958; 0.8328 0.2495 0.6949; 0.6674 0.1664 0.9452; 0.8348 0.4148 0.9447; 0.6689 0.4853 0.1920; 0.8483 0.7581 0.1911; 0.6684 0.6660 0.4523; 0.8342 0.9158 0.4451; 0.6815 0.5068 0.6956; 0.8356 0.7522 0.6974; 0.6678 0.6668 0.9526; 0.8342 0.9181 0.9441"}}, "run_times": ["one phase's search with PET-MAD, and its r²SCAN+rVV10 relaxations in our DFT code (96 atoms): 147 s on 4 vCPUs (AMD EPYC).", "one phase's search with PET-MAD, and its r²SCAN+rVV10 relaxations in our DFT code (96 atoms): 113 s on 8 vCPUs (AMD EPYC).", "one phase's r²SCAN+rVV10 relaxations in our DFT code as a clamped film, with starts and steps from PET-MAD (96 atoms): 151 s on 4 vCPUs (AMD EPYC).", "one route's r²SCAN+rVV10 relaxations and elastic bands in our DFT code, with starts and steps from PET-MAD (96 atoms): 563 s on 8 vCPUs (AMD EPYC).", "r²SCAN+rVV10 single points in our DFT code, with a search for lower electronic states and Bader charges (96 atoms): 223 s on 16 vCPUs (AMD EPYC).", "the phases, bands and saddle relaxed again in r²SCAN, in our DFT code, with steps from PET-MAD (96 atoms): 292 s on 8 vCPUs (AMD EPYC).", "r²SCAN single points in our DFT code, with a search for lower electronic states (96 atoms): 78 s on 16 vCPUs (AMD EPYC).", "the phases, bands and saddle relaxed again in PBEsol, in our DFT code, with steps from PET-MAD (96 atoms): 269 s on 8 vCPUs (AMD EPYC).", "PBEsol single points in our DFT code, with a search for lower electronic states (96 atoms): 18 s on 16 vCPUs (AMD EPYC).", "the phases, bands and saddle relaxed again in LDA, in our DFT code, with steps from PET-MAD (96 atoms): 299 s on 8 vCPUs (AMD EPYC).", "LDA single points in our DFT code, with a search for lower electronic states (96 atoms): 26 s on 16 vCPUs (AMD EPYC).", "HSE06 single points in our DFT code, with a search for lower electronic states (96 atoms): 32 s on one H200."]}